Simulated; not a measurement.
{"formula": "Y3CoRu2", "space_group": "P4/mmm", "property": "relaxed structure and formation energy", "method": {"name": "r²SCAN", "program": "dft", "known_error": "On magnetic metals in our tests, it missed measured formation enthalpies by 0.08 eV per atom and volumes by 2% on average. Its competing phases and elements may have used any of our builds. Put on one zero, their energies agreed within 0.13 meV per atom in nine of ten, but about one magnetic run in fifty ended in another state."}, "notes": ["A learned potential took the relaxation's first steps, and DFT finished it. No distortion of lower symmetry was looked for, except any that an order of spins or orbitals brings, so the crystal may be unstable against one.", "The hull is built from a list of measured and predicted phases of these elements, in the same method. Most of those were relaxed by a learned potential and then loosely by DFT, which in a few left the potential's cell as it was.", "In our tests the cohesive energies of 22 transition metals missed by 0.4 eV per atom on average, and a compound carries its elements' errors in proportion.", "The states at the Fermi level are averaged over about 0.1 eV.", "A label such as Y1 counts that element's sites, in the structure's order.", "The formation energy is relative to hcp Y (ferromagnetic in r²SCAN, unlike the real metal; the moments lower that metal by about 40 meV per Y atom), ferromagnetic fcc Co (lower in r²SCAN than its usual form) and hcp Ru.", "Our list of phases has no other structure of this formula, so none was compared.", "r²SCAN puts the magnetic metals Cr, Fe and Co too low in energy beside many of their compounds, so one that has been made can seem unstable, most of all where that element is among its competing phases. In our tests, the formation energies of CoSb, Co₂P, Zr₂Co, HfCo₂, FeGe, FeSi and Cr₃Si lay about 0.1 to 0.2 eV per atom above measured ones, but those of Pt's alloys with Cr or Fe (CrPt₃, FePt, FePt₃ and Fe₃Pt) lay about as far below.", "r²SCAN can give a metal moments that are too large, or that the real one lacks, and can choose the wrong order."], "structure": {"cell": {"a": 3.396, "c": 10.154}, "sites": [["Y", "1a", 0, 0, 0], ["Y", "2g", 0, 0, 0.3332], ["Co", "1d", 0.5, 0.5, 0.5], ["Ru", "2h", 0.5, 0.5, 0.1693]], "relaxed_in": "r²SCAN", "before_relaxation": {"source": "a calculated one from the Alexandria database", "space_group": "P4/mmm", "cell": {"a": 3.414, "c": 10.086}, "sites": [["Y", "1a", 0, 0, 0], ["Y", "2g", 0, 0, 0.335], ["Co", "1d", 0.5, 0.5, 0.5], ["Ru", "2h", 0.5, 0.5, 0.1715]]}}, "values": {"formation_energy_eV_per_atom": -0.239, "energy_above_hull_meV_per_atom": 47, "cohesive_energy_eV_per_atom": 5.19, "band_gap_eV": 0.0, "states_at_fermi_level_per_eV_per_atom": 0.47, "unenhanced_sommerfeld_coefficient_mJ_per_K2_per_mol_of_atoms": 1.12, "density_g_per_cm3": 7.48, "volume_Å3_per_atom": 19.52, "magnetic_order": "antiferromagnetic", "kind_of_order_is_decided_in_this_method": true, "net_moment_μB_per_formula_unit": 0.0, "dimensions_of_bonding": 3, "is_polar": false, "nearest_neighbours_Å": {"Y–Ru": 2.92, "Y–Co": 2.94}, "neighbours": {"Y1": "8 Ru at 2.95 Å and 6 Y (2 at 3.38 and 4 at 3.40 Å)", "Y2": "4 Ru at 2.92 Å, 4 Co at 2.94 Å and 6 Y (1 at 3.38, 1 at 3.39 and 4 at 3.40 Å)", "Co": "8 Y at 2.94 Å, 2 Ru at 3.36 Å and 4 Co at 3.40 Å", "Ru": "8 Y (4 at 2.92 and 4 at 2.95 Å), 1 Co at 3.36 Å and 5 Ru (4 at 3.40 and 1 at 3.44 Å)"}, "lowest_mixture_of_other_formulas": [{"formula": "Y3Ru2", "space_group": "I4/mmm", "share_of_atoms": 0.677, "formation_energy_eV_per_atom": -0.331, "structure_is_by_analogy": true}, {"formula": "Y3Co8", "space_group": "Im-3m", "share_of_atoms": 0.229, "formation_energy_eV_per_atom": -0.14, "structure_is_by_analogy": true}, {"formula": "YRu2", "space_group": "P6_3/mmc", "share_of_atoms": 0.094, "formation_energy_eV_per_atom": -0.314, "structure_is_from": "the Materials Project"}], "energy_above_that_mixture_meV_per_atom": 47}, "run_times": {"relaxation_and_ground_state": ["The learned potential PET-OMat, first guess at the structure, which DFT may not use (6 atoms): 9 s on 4 vCPUs (AMD EPYC).", "r²SCAN single point, 12 runs: from 6 s (6 atoms, 300 k-points, light settings) to 31 s (12 atoms, 144 k-points, spin-polarised, light settings) on 4 vCPUs (AMD EPYC), summing to 3.6 min.", "r²SCAN single point, 3 runs (spin-polarised): from 17 s (24 atoms, 100 k-points, light settings) to 23 s (12 atoms, 400 k-points) on 16 vCPUs (AMD EPYC), summing to 61 s.", "r²SCAN relaxation, 5 runs (spin-polarised): from 10 s (6 atoms, 324 k-points, 5 steps) to 21 s (12 atoms, 400 k-points, 4 steps) on 16 vCPUs (AMD EPYC), summing to 73 s.", "r²SCAN single point with band energies (12 atoms, 400 k-points, bands at 120 k-points, spin-polarised): 20 s on 16 vCPUs (AMD EPYC).", "Together these used 56 vCPU-minutes."]}}